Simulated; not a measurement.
{"formula": "In2SiSe3", "space_group": "P-1", "property": "electric field gradients and quadrupole couplings", "method": {"name": "r²SCAN+rVV10", "program": "dft", "known_error": "In our tests on 74 crystals, 83 quadrupole couplings of various elements lay typically 10% from the measured ones, and within 25% four times in five, though small ones can be far off."}, "notes": ["The gradients are for atoms at rest. Vzz is the tensor's principal value of largest size. A coupling is the size of eQVzz/h, for the isotope's tabulated quadrupole moment Q (Stone, IAEA, INDC(NDS)-0833, 2021). A site's number counts its element's sites in the structure's order.", "Spin–orbit coupling is left out, which can move the gradients at and beside In. In our tests it moved some heavy elements' by next to nothing, and Bi's in Bi₂Se₃ by over half."], "caution": "Some of these results are doubtful; see the notes after them.", "values": {"sites": {"In1": {"Vzz_1e21_V_per_m2": -4.7, "asymmetry": 0.89, "Vzz_axis": "towards a neighbouring Se", "isotope": "115In", "quadrupole_coupling_size_MHz": 87.8, "highest_NQR_line_MHz": 13.7}, "In2": {"Vzz_1e21_V_per_m2": -7.27, "asymmetry": 0.65, "Vzz_axis": "at 38° to its shortest bond (to Se)", "isotope": "115In", "quadrupole_coupling_size_MHz": 136, "highest_NQR_line_MHz": 21.8}, "Si": {"Vzz_1e21_V_per_m2": -1.76, "asymmetry": 0.89}, "Se1": {"Vzz_1e21_V_per_m2": 19.2, "asymmetry": 0.53}, "Se2": {"Vzz_1e21_V_per_m2": 20.4, "asymmetry": 0.04}, "Se3": {"Vzz_1e21_V_per_m2": -25.5, "asymmetry": 0.54}}}, "structure": {"cell": {"a": 6.634, "b": 6.915, "c": 8.846, "alpha": 108.19, "beta": 94, "gamma": 117.41}, "sites": [["In", "2i", 0.0969, 0.3613, 0.1745], ["In", "2i", 0.3777, 0.263, 0.5645], ["Si", "2i", 0.4561, 0.0332, 0.1708], ["Se", "2i", 0.1023, 0.9493, 0.2184], ["Se", "2i", 0.2632, 0.8162, 0.6001], ["Se", "2i", 0.4302, 0.711, 0.966]], "relaxed_in": "r²SCAN+rVV10", "starting_structure": "a guess, made by putting other elements into another crystal's structure, and relaxing or resizing it with learned potentials"}, "ground_state": {"method": "r²SCAN+rVV10", "program": "dft", "energy_above_hull_meV_per_atom": 149, "magnetic_order": "none"}, "notes_on_the_results": {"notes": ["By Löwdin's projections, In1's p orbital along the axis of Vzz holds 0.39 electrons, and the two across it 0.35 each on average; In2's p orbital along the axis of Vzz holds 0.48 electrons, and the two across it 0.38 each on average. These counts move charge from anions to cations, so they compare only between sites with like neighbours, and to about 0.03 electron. In our tests an imbalance of under 0.2 electron followed the gradient poorly.", "Where the asymmetry is near 1, Vzz's sign and axis say little.", "The remaining notes are on the crystal's structure and ground state.", "At its size, the gap in r²SCAN+rVV10 is typically 20 to 40% too narrow, by our tests, and can be under half the real one."]}, "run_times": {"this_property": ["r²SCAN+rVV10 single point with electric field gradients (12 atoms, 140 k-points): 16 s on 16 vCPUs (AMD EPYC).", "r²SCAN+rVV10 single point (12 atoms, 140 k-points): 27 s on 16 vCPUs (AMD EPYC).", "Together these used 11 vCPU-minutes."]}}